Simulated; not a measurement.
{"formula": "Cu4CdZnSn2S8", "space_group": "P-42m", "property": "point defect", "of": {"defect": "Al on Zn's site"}, "method": {"name": "DD-RSH-CAM supercell at one k-point, with the atoms held where r²SCAN left them after a search in PBEsol, and corrected for its size", "program": "VASP 6.6.1, with our DFT code for the band gap and the permittivities, and pydefect 0.10.1 for the correction", "known_error": "Seventeen donors' levels were 0.19 eV from measured ones on average, but the six deeper than 0.1 eV were 0.4 off and the worst 1.7."}, "notes": ["Those differ slightly, which adds to the error of any difference between the runs, and can by itself fail a check.", "Only the nearest neighbours are listed, so longer bonds may be left out.", "A shallow level's depth isn't the hybrid's own, since the model takes its mass and permittivity from the study in r²SCAN.", "The remaining notes are on the crystal's structure and ground state.", "r²SCAN puts Cu's and Ag's filled d levels too high, so such a compound's gap is typically 0.6 to 1.1 eV too narrow, and can close."], "caution": "Some of these results are doubtful; see the notes after them.", "structure": {"cell": {"a": 5.488, "c": 10.894}, "sites": [["Cu", "4m", 0, 0.5, 0.256], ["Cd", "1a", 0, 0, 0], ["Zn", "1b", 0.5, 0.5, 0.5], ["Sn", "1c", 0, 0, 0.5], ["Sn", "1d", 0.5, 0.5, 0], ["S", "4n", 0.2569, 0.2569, 0.142], ["S", "4n", 0.2558, 0.2558, 0.6303]], "relaxed_in": "r²SCAN", "starting_structure": "a calculated one from the Materials Project"}, "values": {"host_band_gap_eV": 1.53, "stable_charges": [1, 0], "transition_levels": [{"charges": "+1/0", "above_valence_band_eV": 1.52, "below_conduction_band_eV": 0.01, "kind": "shallow donor"}]}, "ground_state": {"method": "r²SCAN", "program": "our DFT code", "energy_above_hull_meV_per_atom": 10, "magnetic_order": "none"}, "notes_on_the_results": {"notes": ["Charges from +1 to −1 were calculated, in a supercell of 64 atoms whose images lie 11.0 Å apart. There, at one mean-value k-point, away from Γ, VASP relaxed ten defect structures with PBEsol, and then, with r²SCAN, the best at each charge that the defect held. A relaxation stops, often at its first step in the second functional, once it is predicted to gain under 4 meV more in the first or 8 meV in the second, and that gain is counted. One that runs out of steps may have up to 50 meV left. The size correction (after Kumagai and Oba) uses a static permittivity of 11.0 to 11.5 by axis, from our DFT code's perturbation theory with r²SCAN. That functional gives this crystal a direct gap of only 0.31 eV, so the permittivity is a rough one, from a coarse k-mesh that avoids the points of high symmetry.", "VASP then ran DD-RSH-CAM on three of the defect's structures and on the perfect cell, with the atoms held. Those are the states that were stable in r²SCAN or might become so, and the hybrid hasn't tested any other charge. The valence-band top is the perfect cell's highest level, moved by r²SCAN's step from its k-point to the true top, and the gap of 1.5 eV is DD-RSH-CAM's by our DFT code. These values leave out spin–orbit coupling, which narrows the ground state's gap by 0.02 eV. DD-RSH-CAM's share of exact exchange falls from 100% at short range to 10% at long range, which is the inverse of the crystal's electronic permittivity, and is half way between at 0.4 Å. In our tests DD-RSH-CAM gives Cu₂O its measured gap, but makes those of CuCl, CuBr and CuI 0.5 to 0.8 eV too wide.", "As the Fermi level rises through the gap, the defect's charge goes from +1 to 0. (+1/0) is shallow: no deeper state of its electron was found, and a hydrogen-like model with a calculated band mass of 0.13 free-electron masses binds it by roughly 0.014 eV. No negative state was found to be stable in the gap (though the crossing (+1/−1) lies only 0.38 eV inside the conduction band).", "Counting from the valence-band top, the study from r²SCAN's energies, in HSE06's gap of 1.1 eV, has (+1/0) shallow, about 0.014 eV from the conduction-band bottom by a hydrogen-like model.", "At a charge of +1, it has 4 S at 2.32 Å, where Zn had 4 S at 2.37 Å.", "At a charge of −1 the extra electrons spread widely from each of the search's usual starting structures that settled in PBEsol, whose conduction band lies too low. So three distorted starting structures were relaxed again at a k-point where that band lies 0.30 eV higher. None gave a settled structure with those electrons localised in the gap. A DX centre isn't ruled out."]}, "run_times": {"this_property": ["Our DFT code, r²SCAN DFPT permittivity and Born charges with their ground state (16 atoms, 128 k-points, further k-points of its own for the field's response): 90 s on 16 vCPUs (AMD EPYC).", "Our DFT code, RPA@r²SCAN dielectric matrix at one q-point with its ground state (16 atoms, 2 k-points, 1,369 empty bands, 150 eV screening cutoff): 45 s on 16 vCPUs (Intel Xeon).", "Our DFT code, DD-RSH-CAM single point (16 atoms, 75 k-points): 3.6 min on 16 vCPUs (Intel Xeon).", "Our DFT code, DD-RSH-CAM's screened stand-in single point with band energies (16 atoms, 75 k-points, bands at 4 k-points): 5.0 min on 16 vCPUs (Intel Xeon).", "Our DFT code, r²SCAN single point (16 atoms, 36 k-points): 11 s on 4 vCPUs (Intel Xeon).", "Our DFT code, HSE06 single point with band energies (16 atoms, 75 k-points, bands at 4 k-points): 4.2 min on 16 vCPUs (Intel Xeon).", "Our DFT code, r²SCAN single point with band energies (16 atoms, 64 k-points, bands at 4 k-points): 12 s on 4 vCPUs (Intel Xeon).", "Our DFT code, r²SCAN DFPT permittivity and Born charges with their ground state (16 atoms, 32 k-points): 3.0 min on 16 vCPUs (Intel Xeon).", "Our DFT code, r²SCAN DFPT Γ-point phonons with their ground state (16 atoms, 32 k-points): 17 min on 16 vCPUs (Intel Xeon).", "pydefect, finite-size charge corrections, 11 runs: 2 to 4 s each on 4 vCPUs (AMD EPYC), summing to 32 s.", "Its runs, timed or not, include those on the perfect crystal, and the semilocal search for the defect's structures."]}}